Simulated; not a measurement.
{"formula": "YPdAl", "space_group": "P-62m", "property": "vacancy", "of": {"defect": "Pd vacancy", "site": ["Pd", "2d", "1/3", "2/3", 0.5], "charge": 0}, "method": {"name": "r²SCAN supercell, relaxed in a fixed cell", "program": "dft", "known_error": "In 25 pure metals the vacancy's energy was 0.3 eV from the measured one on average and up to 1.1 eV off; no alloy or metallic compound was checked, and of magnetic compounds only two oxides, whose O vacancies were 0.3 and 0.9 eV too high."}, "notes": ["It is in a supercell of 54 atoms that repeats every 10.9 Å.", "In the compound the chemical potential of Pd is at most its element's, and wherever it is lower, the vacancy costs less by as much.", "An element's sites are numbered in the order in which the structure lists them.", "The remaining notes are on the crystal's structure and ground state.", "A real form can lie above another if it is made at high pressure or temperature. DFT can also misrank two forms, as r²SCAN puts rutile above anatase, and hcp Co above bcc."], "caution": "Some of these results are doubtful; see the notes after them.", "structure": {"cell": {"a": 7.082, "c": 4.112}, "sites": [["Y", "3f", 0.4155, 0, 0], ["Pd", "1a", 0, 0, 0], ["Pd", "2d", "1/3", "2/3", 0.5], ["Al", "3g", 0.7661, 0, 0.5]], "relaxed_in": "r²SCAN", "starting_structure": "a calculated one from the Materials Project"}, "values": {"formation_energy_with_its_atom_put_in_its_element_eV": 2.31, "the_same_with_no_atom_moved_eV": 2.39, "element_as": "fcc Pd (space group Fm-3m, ferromagnetic in r²SCAN, unlike the real metal; the moments lower that metal by about 10 meV per Pd atom)", "change_of_net_moment_muB": null}, "ground_state": {"method": "r²SCAN", "program": "dft", "energy_above_hull_meV_per_atom": 15, "magnetic_order": "none"}, "notes_on_the_results": {"notes": ["Of the sites that DFT relaxed, the cheapest is Pd2.", "Relaxing moves the nearest atoms: 3 Al by 0.11 Å outwards; 6 Y by 0.01 Å inwards.", "A learned potential (PET-OMat) gave DFT its first guesses, and found no other low minimum by pushing the atoms around this vacancy. Also relaxed: Pd1, 0.60 eV higher (its largest move is Y's 0.07 Å). That comparison is only on the relaxation's coarser k-points.", "It came out with a moment of 0.4 μB, which isn't settled, since r²SCAN gives false moments to some non-magnetic metals.", "The remaining notes are on the crystal's structure and ground state.", "The crystal lies 15 meV per atom above another structure of this formula, one from the Materials Project in space group Pnma."]}, "run_times": {"this_property": ["The learned potential PET-OMat, relaxations of a supercell with a vacancy (53 atoms, 2 defect positions): 24 s on 16 vCPUs (AMD EPYC).", "r²SCAN relaxation in a fixed cell, 4 runs (3×3×3 k-mesh): from 41 s (53 atoms, 4 steps) to 2.8 min (53 atoms, spin-polarised, 2 steps) on 16 vCPUs (Intel Xeon), summing to 6.4 min.", "r²SCAN single point, 8 runs: from 30 s (53 atoms, 3×3×3 k-mesh) to 11 min (53 atoms, 175 k-points, spin-polarised) on 16 vCPUs (Intel Xeon), summing to 23 min.", "r²SCAN single point (9 atoms, 162 k-points): 22 s on 4 vCPUs (Intel Xeon).", "Together these used 7.9 vCPU-hours.", "Its runs, timed or not, include those on the perfect crystal, but not any shared ones behind its element's energy."]}}